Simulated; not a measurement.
{"formula": "CrO(PO4)", "space_group": "Cc", "property": "band gap and magnetic moments under pressure", "method": {"name": "r²SCAN+U (U = 1 eV on Cr), from cells of slightly less and more volume with the shape and atoms relaxed, at 0 K", "program": "dft", "known_error": "In our tests of r²SCAN on nine mostly stiff crystals without moments, the gap's dE/d ln V was on average 1.0 eV from the measured one and its dE/dP 7 meV per GPa, though a soft crystal's error per GPa can be many times that, and those tests say nothing of a magnet's slopes."}, "notes": ["The remaining notes are on the crystal's structure and ground state.", "In our tests on oxides, the gap in r²SCAN with a U missed measured ones by 0.5 eV on average, and was about as often too wide as too narrow.", "r²SCAN+U can choose the wrong magnetic order, or give one to a crystal that really has none."], "caution": "Some of these results are doubtful; see the notes after them.", "values": {"gap_slope_with_pressure_meV_per_GPa": -25.0, "gap_slope_with_log_volume_eV": 1.0, "least_direct_gap_slope_with_log_volume_eV": 0.98, "log_moment_slope_with_log_volume": 0.04, "hydrostatic_bulk_modulus_GPa": 39.9}, "structure": {"cell": {"a": 7.198, "b": 6.843, "c": 7.162, "beta": 113.54}, "sites": [["Cr", "4a", 0, 0.2228, 0], ["P", "4a", 0.1995, 0.3777, 0.7025], ["O", "4a", 0.0485, 0.5098, 0.5384], ["O", "4a", 0.0826, 0.2379, 0.7847], ["O", "4a", 0.1827, 0.1407, 0.1811], ["O", "4a", 0.3041, 0.2394, 0.6044], ["O", "4a", 0.3577, 0.4958, 0.8725]], "relaxed_in": "r²SCAN+U (U = 1 eV on Cr)", "starting_structure": "a calculated one from the Open Quantum Materials Database"}, "ground_state": {"method": "r²SCAN+U", "program": "dft", "energy_above_hull_meV_per_atom": 32, "band_gap_eV": 1.7, "magnetic_order": "antiferromagnetic"}, "notes_on_the_results": {"notes": ["With 2% less and more volume (steps of 0.02 in ln V), and the shape and atoms relaxed, in the same magnetic order, the pressure changes by +0.88 and −0.72 GPa, which is a bulk modulus of 39.9 GPa. Each 1% of volume changes a by 0.07%, b by 0.33% and c by 0.33%, and the angles too.", "The r²SCAN+U gap changes by −22 meV when squeezed and by +18 meV when stretched, so dE/d ln V is 1.00 eV and dE/dP is −25.0 meV per GPa.", "The least direct gap changes by −21 meV when squeezed and by +18 meV when stretched, so its dE/d ln V is 0.98 eV and its dE/dP is −24.7 meV per GPa.", "The integral of the spin density's size, which is 0.22 μB per atom, changes by −0.09% when squeezed and by +0.08% when stretched, so d ln m/d ln V is 0.04.", "A slope of under 1 eV in the volume is within the method's error, so even its sign is unsure.", "The remaining notes are on the crystal's structure and ground state.", "Another structure of this formula, one from the Materials Project in space group P4/n, lies 5 meV per atom below the crystal."]}, "run_times": {"this_property": ["r²SCAN+U relaxation in a fixed cell, 9 runs (28 atoms, 120 k-points, spin-polarised): from 42 s to 94 s (both of those: 3 steps) on 16 vCPUs, summing to 8.7 min.", "r²SCAN+U single point with band energies, 3 runs (28 atoms, 120 k-points, bands at 28 k-points, spin-polarised): 24 to 29 s each on 16 vCPUs (AMD EPYC), summing to 81 s.", "Together these used 2.7 vCPU-hours."]}}